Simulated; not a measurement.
{"formula": "CdIn4As4S", "space_group": "R3m", "property": "doping limits", "method": {"name": "r²SCAN+rVV10 supercells of the charged native defects, at one k-point, corrected for their size, and set against HSE06's band edges", "program": "VASP 6.6.1, with our DFT code for the band edges and the permittivity, and pydefect 0.10.1 for the correction", "known_error": "Where two crystals' limits differed by 0.75 eV or more, the one with the lower value had reached the higher measured carrier density in 26 of 26 p-type pairs, mostly against three oxides, and 36 of 47 n-type ones, and in wide gaps the limits can be too hopeful by 0.7 eV or more."}, "notes": ["A limit is the Fermi level at which the first of these native defects costs nothing, and says nothing of whether a dopant dissolves or is shallow."], "caution": "The crystal's structure or ground state is in some doubt; see the notes after the results.", "structure": {"cell": {"a": 4.275, "c": 52.262}, "sites": [["Cd", "3a", 0, 0, 0], ["In", "3a", 0, 0, 0.1996], ["In", "3a", 0, 0, 0.3983], ["In", "3a", 0, 0, 0.6003], ["In", "3a", 0, 0, 0.7988], ["As", "3a", 0, 0, 0.1489], ["As", "3a", 0, 0, 0.5496], ["As", "3a", 0, 0, 0.7481], ["As", "3a", 0, 0, 0.9504], ["S", "3a", 0, 0, 0.3504]], "relaxed_in": "r²SCAN+rVV10", "starting_structure": "a calculated one from the Materials Project"}, "values": {"host_band_gap_eV": 0.47, "p_type_limit_above_valence_band_eV": -0.01, "n_type_limit_below_conduction_band_eV": -0.58, "growth_for_these_limits": "the best for each doping"}, "ground_state": {"method": "r²SCAN+rVV10", "program": "our DFT code", "energy_above_hull_meV_per_atom": 13, "magnetic_order": "none"}, "notes_on_the_results": {"notes": ["The limits are from vacancies of Cd, In, As and S; interstitial Cd, In, As and S; the antisites S on As, S on Cd, S on In, As on Cd, As on In, Cd on S, Cd on As, In on S, In on Cd, As on S, Cd on In and In on As. Of the sites of In and As, only three each were calculated. Net charges are in brackets, with any spin. With its electrons paired, each is taken at its usual charges, or, if it has none, at growing charges of both signs, up to one that is too great for it, and beyond 4 only as far as its ions' full charges lead. Unpaired electrons are tried where one of those states has a level for them. A listed state needn't be the defect's stable one anywhere in the gap, and at a high charge may include carriers that the host traps beside it. The supercell has 70 atoms, and its images lie 11.3 Å apart. There, at one mean-value k-point, away from Γ, VASP relaxed 160 defect structures with PBEsol, and then, with r²SCAN+rVV10, each defect's best at each charge that it held. A relaxation stops, often at its first step in the second functional, once it is predicted to gain under 4 meV more in the first or 8 meV in the second, and that gain is counted. One that runs out of steps may have up to 50 meV left. The size correction (after Kumagai and Oba) uses a static permittivity of 12.6 to 12.9 by axis, from our DFT code's perturbation theory with r²SCAN. That functional gives this crystal a direct gap of only 0.19 eV, so the permittivity is a rough one, from a coarse k-mesh that avoids the points of high symmetry.", "Aligned by the mean electrostatic potential, HSE06's valence-band top lies 0.14 eV below r²SCAN+rVV10's, and its conduction-band bottom 0.17 eV above r²SCAN+rVV10's, whose gap is 0.16 eV with the supercell's settings. The chemical potentials are bounded by the crystal's competing phases, calculated in our DFT code with r²SCAN+rVV10 at 0 K. Any lower form of its own formula is ignored. These energies put the crystal 13 meV per atom above its competing phases of other formulas, which is within the functional's error, so it is taken as level with them, which narrows the chemical potentials' range or fixes them.", "p-type limit: −0.01 eV, counted from the valence-band top into the gap, and so inside the band. Only with the Fermi level there would S on As (+) cost nothing. By HSE06's edges that is too near the edge to tell whether p-type doping is hindered. This is with chemical potentials, counted from the elements at 0 K, of −0.19 eV for Cd, −0.62 eV for In, −0.10 eV for As and −1.38 eV for S, in equilibrium with solid InAs from the Materials Project, solid CdS from the Materials Project, solid CdAs₂ from the Materials Project and solid CdAs from the Materials Project.", "In that growth, with the Fermi level at the valence-band top, the formation energies, in the order in which the donors would pin it, are 0.01 eV for S on As (+), 0.17 eV for In on Cd (+), 0.53 eV for interstitial Cd (2+), 0.56 eV for As on In (2+), 1.57 eV for interstitial In (3+), 1.30 eV for Cd on S (2+), 1.99 eV for In on S (3+), 2.02 eV for the As vacancy (3+), 2.06 eV for Cd on As (3+), 1.47 eV for the S vacancy (2+), 2.23 eV for interstitial As (3+), 0.86 eV for As on In (+, spin 1/2), 1.78 eV for interstitial In (2+, spin 1/2), 2.13 eV for Cd on As (2+, spin 1/2), 2.16 eV for interstitial As (2+, spin 1/2), 2.24 eV for the As vacancy (2+, spin 1/2), 2.28 eV for In on S (2+, spin 1/2), 1.65 eV for interstitial Cd (+, spin 1/2), 3.40 eV for S on In (2+, spin 1/2), 1.76 eV for the S vacancy (+, spin 1/2), 1.82 eV for Cd on S (+, spin 1/2), 1.96 eV for the As vacancy (+), 2.01 eV for As on Cd (+), 2.18 eV for interstitial In (+), 2.22 eV for In on S (+), 2.36 eV for Cd on As (+), 2.39 eV for interstitial As (+) and 3.33 eV for S on In (+). Where a defect costs more at a greater charge, by these energies it never takes that charge with the Fermi level in the gap. S on As (+) has 1 Cd at 2.60 Å and 3 In at 2.64 Å, where As had 1 Cd at 2.59 Å and 3 In at 2.62 Å.", "n-type limit: −0.58 eV, counted from the conduction-band bottom into the gap, and so inside the band. Only with the Fermi level there would Cd on In (−) cost nothing. This is with chemical potentials, counted from the elements at 0 K, of −0.23 eV for Cd, −0.08 eV for In, −0.64 eV for As and −1.34 eV for S, in equilibrium with solid InAs from the Materials Project, solid CdS from the Materials Project, solid InS from the Materials Project and solid CdIn₂S₄ from the Materials Project.", "In that growth, with the Fermi level at the conduction-band bottom, the formation energies, in the order in which the acceptors would pin it, are 0.58 eV for Cd on In (−), 0.69 eV for As on S (−), 2.82 eV for the In vacancy (3−), 2.86 eV for the As vacancy (3−), 1.94 eV for the Cd vacancy (2−), 4.30 eV for the As vacancy (4−, spin 1/2), 2.22 eV for In on As (2−), 2.34 eV for the As vacancy (2−, spin 1/2), 2.65 eV for the S vacancy (2−), 4.29 eV for Cd on As (3−), 2.89 eV for the In vacancy (2−, spin 1/2), 1.45 eV for In on Cd (−), 4.62 eV for In on S (3−), 6.39 eV for Cd on S (4−), 3.29 eV for Cd on As (2−, spin 1/2), 5.16 eV for Cd on S (3−, spin 1/2), 3.46 eV for interstitial S (2−), 1.76 eV for the As vacancy (−), 3.63 eV for In on S (2−, spin 1/2), 1.88 eV for In on As (−, spin 1/2), 3.80 eV for Cd on S (2−), 6.11 eV for interstitial As (3−), 2.18 eV for the S vacancy (−, spin 1/2), 2.30 eV for the Cd vacancy (−, spin 1/2), 5.11 eV for interstitial As (2−, spin 1/2), 2.59 eV for Cd on As (−), 2.84 eV for In on S (−), 2.90 eV for interstitial As (−) and 3.16 eV for Cd on S (−, spin 1/2). Where a defect costs more at a greater charge, by these energies it never takes that charge with the Fermi level in the gap. Cd on In (−) has 1 S at 2.53 Å and 3 As at 2.61 Å, where In had 1 S at 2.51 Å and 3 As at 2.61 Å.", "S on Cd (4+), S on Cd (2+), S on Cd (3+), S on Cd (+), S on In (3+), As on Cd (3+), As on Cd (2+), Cd on S (4+), Cd on S (3+), Cd on As (5+), Cd on As (4+), In on S (5+), In on S (4+) and interstitial S (−) are left out, since each doesn't hold that charge here, and takes electrons from the valence band or from distant atoms. Whether a defect holds a charge was tested only in PBEsol or r²SCAN, so a state that is left out might be held with the Fermi level between r²SCAN's band edge and HSE06's. The p-type limit lies beyond r²SCAN's own band edge, so such a state could pin the Fermi level sooner. A hole or an electron in a wide orbital that is made of a band's own states is taken to move with that band's edge from r²SCAN to HSE06. The formation energies above include that change, which is 0.14 eV for the S vacancy (+, spin 1/2), 0.17 eV for interstitial Cd (+, spin 1/2), 0.14 eV for In on S (2+, spin 1/2), 0.14 eV for the Cd vacancy (−, spin 1/2), 0.14 eV for the In vacancy (2−, spin 1/2), 0.34 eV for Cd on S (4−) and 0.17 eV for Cd on S (3−, spin 1/2).", "The remaining notes are on the crystal's structure and ground state.", "In r²SCAN+rVV10, a gap as narrow as this crystal's is often half the real one, or less."]}, "run_times": {"this_property": ["Our DFT code, r²SCAN single point, 2 runs (10 atoms): 8 s (49 k-points) and 16 s (169 k-points) on 4 vCPUs (AMD EPYC).", "Our DFT code, r²SCAN single point with band energies, 4 runs (10 atoms, 100 k-points): from 12 s (bands at 8 k-points) to 32 s (bands at 55 k-points) on 4 vCPUs, summing to 70 s.", "Our DFT code, HSE06 single point (10 atoms, 64 k-points): 59 s on 16 vCPUs (AMD EPYC).", "Our DFT code, HSE06 single point with band energies (10 atoms, 64 k-points, bands at 3 k-points): 1.8 min on 16 vCPUs (AMD EPYC).", "Our DFT code, r²SCAN DFPT permittivity and Born charges with their ground state (10 atoms, 25 k-points): 3.0 min on 4 vCPUs (AMD EPYC 9R45).", "Our DFT code, r²SCAN DFPT Γ-point phonons with their ground state (10 atoms, 25 k-points): 42 min on 4 vCPUs (Intel Xeon 6975P-C).", "pydefect, finite-size charge corrections, 218 runs: 2 to 3 s each on 4 vCPUs (AMD EPYC), summing to 8.0 min.", "Its runs, timed or not, include those on the perfect crystal, and any on an element, but not those behind its hull of competing phases."]}}